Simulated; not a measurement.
{"formula": "Na3YSc2Te6", "space_group": "C2/m", "property": "refractive index and optical absorption", "method": {"name": "r²SCAN+rVV10 by independent particles, moved to HSE06's gap, without excitons, local fields, phonons or spin–orbit coupling", "program": "dft", "known_error": "In our tests on 54 crystals with direct gaps over 1.2 eV, it missed the refractive index measured below the gap by 3% on average, while Abbe numbers were about a quarter too high, and absorption near the edge was often only half the measured."}, "notes": ["If p, d or f levels of Te form a band edge, spin–orbit coupling mixes them, which can shrink the spread between polarisations.", "The onsets share the error of HSE06's gap. In our tests on 150 semiconductors to which it gave 1 to 4 eV, HSE06 missed the measured gap by 0.3 eV on average, and was up to about 1 eV too narrow in ionic ones.", "The remaining notes are on the crystal's structure and ground state.", "Without spin–orbit coupling, a narrow gap in r²SCAN+rVV10 of a compound of Sb, Te, Hg or Tl can be too wide as well as too narrow.", "With spin–orbit coupling a gap in r²SCAN+rVV10 is usually too narrow, so it needn't be nearer the real one than the gap without."], "caution": "Some of these results are doubtful; see the notes after them.", "values": {"refractive_index_at_long_wavelengths": 2.69, "electronic_permittivity": 7.23, "refractive_index_at_589_nm": 3.15, "refractive_index_at_589_nm_by_polarisation": {"perpendicular to the ab plane": 2.8, "along b": 3.31, "along a": 3.31}, "birefringence_at_long_wavelengths": 0.228, "birefringence_at_589_nm": 0.511, "abbe_number": null, "onset_of_direct_absorption_at_1_per_μm_eV": 2.32, "onset_above_band_gap_eV": 0.78, "onset_of_direct_absorption_at_10_per_μm_eV": 2.46, "direct_absorption_at_589_nm_per_μm": 0, "efficiency_of_an_ideal_solar_cell_0.5_μm_thick_by_direct_absorption_percent": 9.6}, "structure": {"cell": {"a": 7.405, "b": 12.828, "c": 7.816, "beta": 108.43}, "sites": [["Na", "2a", 0, 0, 0], ["Na", "4g", 0, 0.3376, 0], ["Y", "2d", 0, 0.5, 0.5], ["Sc", "4h", 0, 0.1674, 0.5], ["Te", "4i", 0.2304, 0, 0.7266], ["Te", "8j", 0.2484, 0.3275, 0.7274]], "relaxed_in": "r²SCAN+rVV10", "starting_structure": "a calculated one from the Alexandria database"}, "ground_state": {"method": "r²SCAN+rVV10", "program": "dft", "energy_above_hull_meV_per_atom": 5, "magnetic_order": "none"}, "notes_on_the_results": {"notes": ["Every transition is moved up by 0.59 eV, which makes the least direct gap 2.32 eV, as in HSE06. The band gap in HSE06 is 1.54 eV, and without phonons nothing is absorbed between the two.", "The transition across r²SCAN+rVV10's least direct gap, at Γ, is allowed: its Kane energy 2|p|²/m is 1.86 eV, as a mean over polarisations. Several states lie at each end, and the Kane energy is summed over those at one end.", "Some polarisation reaches 1 per μm at 2.32 eV, and at 2.61 eV all of them do, a spread of 0.29 eV. The first polarisation lies at 3° from a and the last perpendicular to the ab plane, 87° apart.", "Up to 9 eV, the mean ε₂, smoothed by 0.1 eV, has peaks of 10 at 3.1 eV, 9.0 at 4.5 eV, 7.6 at 7.2 eV and 4.8 at 8.6 eV.", "The mean index rises by 0.5509 from 656 to 486 nm, for an Abbe number of 3.9, which doesn't count, since the crystal absorbs at or near those wavelengths.", "Sunlight (AM1.5G) offers 27.5 mA/cm² above the band gap of 1.54 eV, of which a film 500 nm thick on a mirror, with no reflection at its front, absorbs 8.6 by direct transitions. With only the radiative loss of a perfect absorber with that gap, a film's efficiency would be 9.6%. With so indirect a gap a real film also absorbs with a phonon's help, as silicon does, and could be far more efficient.", "Spin–orbit coupling, which is left out, narrows the least direct gap by 0.32 eV, and may move the onsets by as much. The absorption at 589 nm could then be much stronger. A solar cell's efficiency could be far from this one."]}, "run_times": {"this_property": ["HSE06 single point with band energies (12 atoms, 45 k-points, bands at 7 k-points): 28 s on 16 vCPUs (Intel Xeon).", "r²SCAN+rVV10 single point with independent-particle optics (12 atoms, 60 k-points, 30-point k-mesh for the optics, 156 bands, k·p interpolation between the k-points): 3.1 min on 4 vCPUs (Intel Xeon).", "r²SCAN+rVV10 single point with independent-particle optics (12 atoms, 60 k-points, 1 k-point for the optics, 38 empty bands): 58 s on 4 vCPUs (Intel Xeon).", "Together these used 24 vCPU-minutes."]}}